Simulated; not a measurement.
{"formula": "MgCoZn2", "space_group": "I4/mmm", "property": "electric field gradients and quadrupole couplings", "method": {"name": "r²SCAN", "program": "dft", "known_error": "In our tests on 74 crystals, none a known magnet or with a U, 83 quadrupole couplings lay typically 10% from the measured ones, but small ones can be far off, and in four salts with nearly degenerate d orbitals Fe's Mössbauer splittings were mostly 1.6 to 3 times too large."}, "notes": ["The gradients are for atoms at rest. Vzz is the tensor's principal value of largest size. A coupling is the size of eQVzz/h, for the isotope's tabulated quadrupole moment Q (Stone, IAEA, INDC(NDS)-0833, 2021).", "The gradients are those of the magnetic state, whose order, uneven filling of the orbitals or slight distortion can give a site a gradient or an asymmetry that the structure's symmetry forbids. Where it makes a site's atoms differ, the largest is given. An NQR line leaves out the hyperfine field of that order, which would split it.", "The remaining notes are on the crystal's structure and ground state.", "r²SCAN puts the magnetic metals Cr, Fe and Co too low in energy beside many of their compounds, so one that has been made can seem unstable, most of all where that element is among its competing phases.", "r²SCAN can give a metal moments that are too large, or that the real one lacks, and can choose the wrong order."], "caution": "Some of these results are doubtful; see the notes after them.", "structure": {"cell": {"a": 3.723, "c": 7.943}, "sites": [["Mg", "2a", 0, 0, 0], ["Co", "2b", 0, 0, 0.5], ["Zn", "4d", 0, 0.5, 0.25]], "relaxed_in": "r²SCAN", "starting_structure": "a calculated one from the Alexandria database"}, "values": {"sites": {"Mg": {"Vzz_1e21_V_per_m2": 1.46, "asymmetry": 0.0, "isotope": "25Mg", "quadrupole_coupling_size_MHz": 7.02, "highest_NQR_line_MHz": 2.1}, "Co": {"Vzz_1e21_V_per_m2": -4.58, "asymmetry": 0.01, "Vzz_axis": "along c", "isotope": "59Co", "quadrupole_coupling_size_MHz": 46.5, "highest_NQR_line_MHz": 9.97}, "Zn": {"Vzz_1e21_V_per_m2": -3.2, "asymmetry": 0.0, "isotope": "67Zn", "quadrupole_coupling_size_MHz": 9.43, "highest_NQR_line_MHz": 2.83}}}, "ground_state": {"method": "r²SCAN", "program": "dft", "energy_above_hull_meV_per_atom": 107, "magnetic_order": "ferromagnetic", "kind_of_order_is_decided_in_this_method": false}, "notes_on_the_results": {"notes": ["By Löwdin's projections, Co's d orbitals hold 8.09 electrons, and dxy + dx²−y² − (dxz + dyz)/2 − dz² is −0.08, with z along the axis of Vzz. These counts move charge from anions to cations, so they compare only between sites with like neighbours, and to about 0.03 electron. A positive imbalance makes Vzz more positive, but uneven p orbitals, which aren't counted, often outweigh it.", "At Mg and Zn, a coarser mesh of k-points may change the gradient by up to a quarter, or by 0.04 × 10²¹ V/m² where it is small.", "The remaining notes are on the crystal's structure and ground state.", "The crystal's relaxation moved far from the starting structure.", "The crystal's relaxation began in space group Immm with 4 atoms in the primitive cell, and ended within 0.03 Å of the higher symmetry of space group I4/mmm.", "The magnetic order is undecided, since the states that were compared may fill their orbitals differently."]}, "run_times": {"this_property": ["r²SCAN single point with electric field gradients, 2 runs (4 atoms, spin-polarised): 1.8 min (7,776 k-points) and 4.6 min (18,000 k-points) on 16 vCPUs (Intel Xeon).", "r²SCAN single point (4 atoms, 3,840 k-points, spin-polarised): 41 s on 16 vCPUs (Intel Xeon).", "Together these used 1.9 vCPU-hours."]}}